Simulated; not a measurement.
{"formula": "Li2WO4", "space_group": "R-3", "property": "an error bar on a formation energy", "method": {"name": "BEEF-vdW's ensemble, starting from the crystal as relaxed in r²SCAN", "program": "VASP 6.6.1", "settings": {"compare": "elements"}, "run_in": "BEEF-vdW", "as_run": ["Energies in BEEF-vdW, by VASP. Each spread is one standard deviation over its ensemble of functionals, with the structures and densities held.", "The crystal was relaxed again in BEEF-vdW, without spin, as its ground state had no moments, and its volume grew by 5.6%."], "by_quantity": ["formation energy: BEEF-vdW, with its ensemble's spread"], "in_general": "The crystal, its elements and competing phases are relaxed in BEEF-vdW, which has an ensemble of variants (Wellendorff et al., 2012). All variants are GGAs with the same dispersion, so their spread misses shared errors. Of our 124 nonmagnetic compounds, 65% had a measured enthalpy within one spread. BEEF-vdW's formation enthalpies averaged 0.18 eV per atom too shallow for insulators, 0.12 for carbides, nitrides and borides, and about right for intermetallics. VASP gives the energies, their parts, forces and stresses, and ASE makes the ensemble's members from the parts. Our own scripts step the structures to their minima, take differences between phases, and work out the members' spread and shares."}, "notes": ["Energies in BEEF-vdW, by VASP. Each spread is one standard deviation over its ensemble of functionals, with the structures and densities held.", "It wasn't set against any competing phase."], "structure": {"cell": {"a": 14.336, "c": 9.553}, "sites": [["Li", "18f", 0.0191, 0.2112, 0.4135], ["Li", "18f", 0.0241, 0.2148, 0.085], ["W", "18f", 0.0202, 0.2157, 0.7493], ["O", "18f", 0.0008, 0.3287, 0.7477], ["O", "18f", 0.0913, 0.2166, 0.9034], ["O", "18f", 0.0884, 0.2143, 0.5942], ["O", "18f", 0.098, 0.2073, 0.2495]], "relaxed_in": "r²SCAN", "starting_structure": "a measured one from the Crystallography Open Database"}, "values": {"formation_energy_in_BEEF-vdW_in_eV_per_atom": -2.349, "spread_of_the_formation_energy_over_BEEF-vdW's_ensemble_in_eV_per_atom": 0.229}, "notes_on_the_results": {"notes": ["The crystal was relaxed again in BEEF-vdW, without spin, as its ground state had no moments, and its volume grew by 5.6%.", "Formation energy: −2.349 eV per atom, with a spread of 0.229, from bcc Li (space group Im-3m), bcc W (space group Im-3m) and O₂ molecules."], "on_the_method": {"uncertainty_of_the_calculation": {"formation energy": "0.23 eV per atom"}}}, "run_times": {"this_calculation": ["VASP, BEEF-vdW single point, 2 runs (42 atoms): 1.8 min (2×2×2 k-mesh, light settings) and 6.2 min (32 k-points) on 32 vCPUs (AMD EPYC).", "The learned potential PET-OMat, finite-difference Hessian to precondition DFT's relaxation (42 atoms): 10 s on 4 vCPUs (Intel Xeon).", "VASP, BEEF-vdW relaxation (42 atoms, 2×2×2 k-mesh, 8 steps): 17 min on 32 vCPUs (AMD EPYC).", "VASP, BEEF-vdW single point with its error ensemble (42 atoms, 32 k-points): 6.5 min on 32 vCPUs (AMD EPYC).", "VASP, BEEF-vdW single point with its error ensemble, 3 runs: from 11 s (1 atom, 18×18×18 k-mesh) to 4.4 min (2 atoms, 1 k-point, spin-polarised) on 16 vCPUs (AMD EPYC), summing to 4.9 min.", "Together these used 18 vCPU-hours."]}}